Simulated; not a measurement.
{"formula": "Sc4MgC2S", "space_group": "P-6m2", "property": "relaxed structure and formation energy", "method": {"name": "r²SCAN", "program": "dft", "known_error": "On alloys and other crystals with few anions or none in our tests, it missed measured formation enthalpies by 0.05 eV per atom and volumes by 1.5% on average. Its competing phases and elements may have used any of our builds. Put on one zero, their energies agreed within 0.13 meV per atom in nine of ten, but about one magnetic run in fifty ended in another state."}, "notes": ["A learned potential took the relaxation's first steps, and DFT finished it. No distortion of lower symmetry was looked for, except any that an order of spins or orbitals brings, so the crystal may be unstable against one.", "The hull is built from a list of measured and predicted phases of these elements, in the same method. Most of those were relaxed by a learned potential and then loosely by DFT, which in a few left the potential's cell as it was.", "In our tests the cohesive energies of 22 transition metals missed by 0.4 eV per atom on average, and a compound carries its elements' errors in proportion.", "The states at the Fermi level are averaged over about 0.1 eV.", "A label such as Sc1 counts that element's sites, in the structure's order.", "Our list of phases has no other structure of this formula, so none was compared."], "caution": "Some of these results are doubtful; see the notes after them.", "values": {"formation_energy_eV_per_atom": -0.984, "energy_above_hull_meV_per_atom": 23, "cohesive_energy_eV_per_atom": 5.48, "band_gap_eV": 0.0, "states_at_fermi_level_per_eV_per_atom": 0.31, "unenhanced_sommerfeld_coefficient_mJ_per_K2_per_mol_of_atoms": 0.73, "density_g_per_cm3": 3.08, "volume_Å3_per_atom": 17.56, "magnetic_order": "ferromagnetic", "kind_of_order_is_decided_in_this_method": false, "net_moment_μB_per_formula_unit": 0.71, "dimensions_of_bonding": 3, "is_polar": false, "nearest_neighbours_Å": {"Sc–C": 2.28, "Sc–S": 2.63, "Mg–Mg": 3.39}, "neighbours": {"Sc1": "3 C at 2.33 Å, 3 S at 2.63 Å and 10 Sc (3 at 3.12, 6 at 3.39 and 1 at 3.51 Å) [ScC₃S₃ octahedron, angles 80 to 93°]", "Sc2": "3 C at 2.28 Å, 9 Sc (3 at 3.12 and 6 at 3.39 Å) and 3 Mg at 3.46 Å", "Mg": "6 Mg at 3.39 Å and 6 Sc at 3.46 Å [anticuboctahedron]", "C": "6 Sc (3 at 2.28 and 3 at 2.33 Å)", "S": "6 Sc at 2.63 Å"}, "lowest_mixture_of_other_formulas": [{"formula": "Sc6C3S2", "space_group": "C2/m", "share_of_atoms": 0.688, "formation_energy_eV_per_atom": -1.3, "structure_is_from": "Alexandria"}, {"formula": "Sc2MgC", "space_group": "R-3m", "share_of_atoms": 0.25, "formation_energy_eV_per_atom": -0.452, "structure_is_from": "Alexandria"}, {"formula": "Mg", "share_of_atoms": 0.062}], "energy_above_that_mixture_meV_per_atom": 23}, "structure": {"cell": {"a": 3.394, "c": 14.081}, "sites": [["Sc", "2g", 0, 0, 0.3753], ["Sc", "2h", "1/3", "2/3", 0.2027], ["Mg", "1a", 0, 0, 0], ["C", "2i", "2/3", "1/3", 0.2856], ["S", "1d", "1/3", "2/3", 0.5]], "relaxed_in": "r²SCAN", "before_relaxation": {"source": "a calculated one from the Open Quantum Materials Database", "space_group": "P-6m2", "cell": {"a": 3.393, "c": 14.111}, "sites": [["Sc", "2g", 0, 0, 0.3752], ["Sc", "2h", "1/3", "2/3", 0.2021], ["Mg", "1a", 0, 0, 0], ["C", "2i", "2/3", "1/3", 0.2844], ["S", "1d", "1/3", "2/3", 0.5]]}}, "notes_on_the_results": {"notes": ["Through its 3 C and 3 S, Sc1 shares a face with 1 Sc, edges with 9 Sc, and corners with 9 Sc (Sc–C/S–Sc 136 to 178°). Through its 3 C, Sc2 shares edges with 3 Sc, and corners with 9 Sc (Sc–C–Sc 96 to 178°). That count leaves out Mg.", "The formation energy is relative to hcp Sc (ferromagnetic in r²SCAN, unlike the real metal; the moments lower that metal by about 40 meV per Sc atom), hcp Mg, graphite and orthorhombic S₈.", "The magnetic order is undecided, since no order with opposed spins was tried. DFT often gives a metal weak moments that the real one lacks, so this one's may not be real."]}, "run_times": {"relaxation_and_ground_state": ["The learned potential PET-MAD, first guess at the structure, which DFT may not use (8 atoms): 12 s on 4 vCPUs (AMD EPYC).", "r²SCAN single point, 6 runs (8 atoms): from 9 s (432 k-points, spin-polarised, light settings) to 49 s (900 k-points, spin-polarised) on 4 vCPUs (AMD EPYC), summing to 2.0 min.", "r²SCAN relaxation, 3 runs (8 atoms): from 13 s (363 k-points, spin-polarised, 6 steps) to 22 s (900 k-points, spin-polarised, 5 steps) on 16 vCPUs (AMD EPYC), summing to 50 s.", "r²SCAN relaxation (8 atoms, 363 k-points, 5 steps): 18 s on 4 vCPUs (AMD EPYC).", "r²SCAN single point with band energies (8 atoms, 900 k-points, bands at 144 k-points, spin-polarised): 23 s on 16 vCPUs (AMD EPYC).", "Together these used 29 vCPU-minutes."]}}